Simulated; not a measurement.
{"formula": "BaSe3", "space_group": "C2/m", "property": "band gap", "method": {"name": "HSE06, without phonons or spin–orbit coupling", "program": "dft", "known_error": "In our tests HSE06 closed several narrow gaps, of up to 0.3 eV, and an optical one of 0.75 eV. A zero can also be false where the real crystal has a lower symmetry."}, "notes": ["The calculation keeps the crystal's symmetry, so it could miss a gap that needs orbitals or charges to order, or atoms to pair."], "caution": "The crystal's structure or ground state is in some doubt; see the notes after the results.", "structure": {"cell": {"a": 10.477, "b": 5.052, "c": 4.447, "beta": 100.86}, "sites": [["Ba", "2a", 0, 0, 0], ["Se", "2d", 0, 0.5, 0.5], ["Se", "4i", 0.2578, 0, 0.5844]], "relaxed_in": "r²SCAN+rVV10", "starting_structure": "a calculated one from the Alexandria database"}, "values": {"band_gap_eV": 0.0}, "measured": ["Measured on BaSe3 (P-421m): band gap 1.6 eV (powder, optical absorption edge)."], "ground_state": {"method": "r²SCAN+rVV10", "program": "dft", "energy_above_hull_meV_per_atom": 82, "band_gap_eV": 0.0, "magnetic_order": "none"}, "notes_on_the_results": {"notes": ["The valence and conduction bands overlap, by at least 0.12 eV.", "The remaining notes are on the crystal's structure and ground state.", "The crystal lies 82 meV per atom above another structure of this formula, a measured one (COD 7221478) in space group P-42_1m.", "The ground state's bands, in r²SCAN+rVV10, touch or overlap only slightly, and that functional can close a real gap."]}, "run_times": {"this_property": ["HSE06 single point with band energies (4 atoms, 135 k-points, bands at 5 k-points): 21 s on 16 vCPUs (Intel Xeon)."]}}